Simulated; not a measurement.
{"formula": "Ca2Ta2O6F", "space_group": "Fd-3m", "property": "plasma frequency and Fermi velocity", "method": {"name": "r²SCAN", "program": "The DFT code and BoltzTraP2 26.3.1", "known_error": "In our tests on 28 metals, its plasma frequencies missed the measured ones by 13% in the median and were mostly too high, most of all in the magnets Fe and FeSn, at 1.7 and 2.6 times the measured."}, "notes": ["BoltzTraP2 interpolated the bands from 84 irreducible k-points. The sums over the Fermi surface are at 300 K, without spin–orbit coupling. The plasma frequency is Drude's, unscreened. All electrons are taken to have one mean free path λ, which isn't calculated. Correlations that make electrons heavier are left out.", "These are the figures of the magnetic order that is given, and can change much with that order.", "The remaining notes are on the crystal's structure and ground state.", "Without a U, r²SCAN can turn an insulating oxide or halide with moments into a metal.", "r²SCAN can give a metal moments that are too large, or that the real one lacks, and can choose the wrong order."], "caution": "Some of these results are doubtful; see the notes after them.", "values": {"plasma_frequency_eV": 0.5, "rms_fermi_velocity_1e5_m_per_s": 1.01, "resistivity_times_mean_free_path_1e-16_ohm_m2": 219, "spin_polarisation_of_current_percent": 38}, "structure": {"origin_choice": 2, "cell": {"a": 10.333}, "sites": [["Ca", "16c", 0, 0, 0], ["Ta", "16d", 0.5, 0.5, 0.5], ["O", "48f", 0.4166, 0.125, 0.125], ["F", "8a", 0.125, 0.125, 0.125]], "relaxed_in": "r²SCAN", "starting_structure": "a measured one from the Crystallography Open Database"}, "ground_state": {"method": "r²SCAN", "program": "dft", "energy_above_hull_meV_per_atom": 77, "magnetic_order": "ferromagnetic"}, "notes_on_the_results": {"notes": ["The mean plasma frequency is 0.41 eV for the majority spin and 0.28 eV for the minority spin, which add in squares. In these sums the two spins have 0.10 and 0.01 states per eV and atom, with root-mean-square velocities of 0.89 and 1.78 × 10⁵ m/s. With one relaxation time, the current's spin polarisation is 38%, in favour of the majority spin.", "In this method it has few carriers, whose number rests on a slight overlap of the bands, so these figures are only rough.", "The remaining notes are on the crystal's structure and ground state.", "The Ta ions lie on a symmetry axis and, by a rough count from the net moment, may have their d level partly filled, and no run started from a Jahn–Teller distortion that alternates from ion to ion. So r²SCAN could have missed a gap that needs such a distortion, or an order of the orbitals or charges."]}, "run_times": {"this_property": ["r²SCAN single point with band energies, 5 runs (22 atoms, 7×7×7 k-mesh, spin-polarised): from 14 s (bands at 20 k-points) to 44 s (bands at 320 k-points) on 16 vCPUs (AMD EPYC), summing to 2.1 min.", "BoltzTraP2, band interpolation and Boltzmann transport, 3 runs (22 atoms): from 4 s (9 bands, 20 irreducible k-points) to 6 s (10 bands, 84 irreducible k-points) on 4 vCPUs (AMD EPYC), summing to 14 s.", "Together these used 35 vCPU-minutes."]}}